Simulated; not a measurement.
{"formula": "Bi3O2(AsO4)2", "space_group": "P-1", "property": "Bader charges", "method": {"name": "r²SCAN, with Bader's analysis of the density", "program": "our DFT code", "known_error": "In our tests on over 100 crystals, our DFT code's and VASP's mean charges of an element differed by 0.01 e in the median, and by about 0.3 e at most, in perchlorates, where our DFT code's match a calculation with all the electrons."}, "notes": ["Sites are numbered by element in the order of the structure's list, and are given only where an element's atoms differ by 0.05 e or more.", "A Bader charge is not an oxidation state: in a salt it's usually smaller, and in an alloy it also counts how the atoms share the space.", "Our own script averages the atoms' charges, and gives any maximum of the density on a bond between two like atoms of a non-metal or metalloid to those atoms.", "The values leave out spin–orbit coupling.", "The remaining notes are on the crystal's structure and ground state.", "r²SCAN can choose the wrong magnetic order, or give one to a crystal that really has none."], "caution": "The crystal's structure or ground state is in some doubt; see the notes after the results.", "structure": {"cell": {"a": 6.956, "b": 7.224, "c": 9.451, "alpha": 111.63, "beta": 106.48, "gamma": 90.97}, "sites": [["Bi", "2i", 0.1997, 0.333, 0.4008], ["Bi", "2i", 0.2274, 0.1131, 0.9847], ["Bi", "2i", 0.2722, 0.7292, 0.1932], ["As", "2i", 0.237, 0.4647, 0.7938], ["As", "2i", 0.3111, 0.8663, 0.5999], ["O", "2i", 0.0601, 0.4785, 0.6328], ["O", "2i", 0.0977, 0.9432, 0.1076], ["O", "2i", 0.1155, 0.3435, 0.873], ["O", "2i", 0.1223, 0.8939, 0.6803], ["O", "2i", 0.2147, 0.385, 0.1884], ["O", "2i", 0.2626, 0.9273, 0.4372], ["O", "2i", 0.3546, 0.6827, 0.9477], ["O", "2i", 0.3819, 0.6335, 0.5418], ["O", "2i", 0.3963, 0.33, 0.7056], ["O", "2i", 0.4786, 0.0041, 0.2458]], "relaxed_in": "r²SCAN", "starting_structure": "a calculated one from the Alexandria database"}, "values": {"mean_charges_e": {"Bi": 2.12, "As": 2.82, "O": -1.2}, "charges_of_unlike_sites_e": {"Bi1": 2.11, "Bi2": 2.02, "Bi3": 2.23, "O1": -1.23, "O2": -1.14, "O3": -1.25, "O4": -1.22, "O5": -1.11, "O6": -1.18, "O7": -1.2, "O8": -1.24, "O9": -1.21, "O10": -1.22}, "mean_basin_volumes_Å3": {"Bi": 17.5, "As": 7.7, "O": 14.2}}, "ground_state": {"method": "r²SCAN", "program": "our DFT code", "energy_above_hull_meV_per_atom": 59, "magnetic_order": "antiferromagnetic"}, "notes_on_the_results": {"notes": ["The remaining notes are on the crystal's structure and ground state.", "The ground state's band edges weren't searched for again with spin–orbit coupling, so its gap with that may be too wide.", "In r²SCAN, a gap as narrow as this crystal's is often half the real one, or less.", "By the formula's charges, its Bi has a partly filled s shell, so in the real crystal those ions may split into two valences, and have no moments. In our tests the lowest forms of BaBiO₃, SrBiO₃ and BiO₂ had two Bi sites and no moments."]}, "run_times": {"this_property": ["Our DFT code, r²SCAN single point with Bader charges (60 atoms, 60 k-points, spin-polarised): 10 min on 16 vCPUs (Intel Xeon)."]}}